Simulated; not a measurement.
{"guest": "Cu", "face": "tetragonal WSi₂(112)", "about": "Cu in place of Si, from the face inwards. That bears on whether it gathers at the face of a growing film of WSi2, or is buried in it. The face was cut from the crystal with a = 3.23, c = 7.86 Å, with Si outermost. Its outer atoms shift off their symmetric places, in patterns that lie within 0.02 eV a cell of one another.", "method": "Plane-wave PAW DFT in VASP 6.6.1, with its usual datasets at 450 eV. rev-vdW-DF2 made the structures, from the proposals of the learned potential PET-MAD. RPBE, BEEF-vdW and r²SCAN+rVV10 are single points on those, with all lengths scaled to each one's own lattice. The face is an ideal one, in a small cell with no other defect, and energies are electronic unless they say otherwise. The slab is W20Si48, 10.4 Å thick with its lowest 20 atoms held, in a cell of 0.83 nm² by 24 Å. Its k-mesh is 3×2 shifted for structures and 4×4 shifted for energies, which are extrapolated from a Gaussian smearing of 0.2 eV, and have a dipole correction. The slab's runs have no spin, and each state was tested for a magnet from one start in rev-vdW-DF2. Against rev-vdW-DF2's, lengths are +0.5% in RPBE, +0.0% in BEEF-vdW, -0.6% in r²SCAN+rVV10. The guest is counted from solid Cu, and the atom that it replaces from solid Si, which needn't be in equilibrium with this compound.", "search": "One Si atom was replaced in each of 4 of its planes. At each site, PET-MAD relaxed 32 starts up to 1.5 Å off the site, and DFT the lowest one or two that stayed within 2.4 Å of it and left the other atoms on theirs. Any structure in which whole planes of the film had slid was set aside, even if lower, since these values are for the unfaulted film. The guest may be lower between the atoms, on top of the face, or where a neighbour has filled the site, none of which is sought here, and nor is any barrier.", "known_errors": ["Our check against measurements, mostly quoted ones, had only lone atoms in pure metals, with no halogen and only two on a lattice site. It added the interstitials' zero-point energies. For the deepest H's energy against the enthalpy of solution in the bulk, in 14 cases (H), rev-vdW-DF2 was off by a mean 0.11 eV (24% of their mean size), and by 21% in the changes between them, which met our mark. The first figure is 42% in RPBE, 52% in BEEF-vdW and 23% in r²SCAN+rVV10. For the face's state against the deepest, beside the enthalpy of segregation, in 15 cases (C, S, Si and H), rev-vdW-DF2 was off by a mean 0.29 eV (23% of their mean size), and by 56% in the changes between them, which missed our mark. The first figure is 25% in RPBE, 25% in BEEF-vdW and 30% in r²SCAN+rVV10. Those on a lattice site were off by 0.70 eV (50%) and 0.75 eV (79%), against measurements that we had marked beforehand as weak.", "In random samples, the differences between a case's states and tops moved by a mean 0.01 eV (1% of their mean size) and at most 0.10 eV, in 174 cases, with two more k-points each way in rev-vdW-DF2. Lone atoms' formation energies then moved by a mean 0.01 eV (1% of their mean size) and at most 0.14 eV, in 171 cases. The Bader charges' grid wasn't tested.", "Our DFT code, a second code with its own datasets, differed on the energies between states and tops by a mean 0.02 eV (1% of their mean size) and at most 0.14 eV, in 122 cases, and in r²SCAN+rVV10 by a mean 0.02 eV (1% of their mean size) and at most 0.15 eV, in 122 cases. It didn't repeat the formation energies.", "On lattice sites, a larger slab moved those differences in rev-vdW-DF2 by a mean 0.11 eV (13% of their mean size) and at most 0.53 eV, in 18 cases, and the formation energies by a mean 0.09 eV (5% of their mean size) and at most 0.59 eV, in 20 cases.", "Between the atoms, a larger slab moved those differences in rev-vdW-DF2 by a mean 0.08 eV (4% of their mean size) and at most 0.37 eV, in 9 cases, and the formation energies by a mean 0.05 eV (4% of their mean size) and at most 0.20 eV, in 9 cases.", "With three times the starts, on the same potential, 1 of 119 states and 1 of 15 tops were new or over 0.05 eV lower."], "sites": [{"site_under_the_outermost_atoms_Å": 0.0, "the_guest_lies": "in the site", "formation_energy_eV": {"rev-vdW-DF2": 0.57, "RPBE": 0.44, "BEEF-vdW": 0.45, "r²SCAN+rVV10": 0.67, "range": "0.23 eV, 43% of their mean size", "signs": "agree"}, "energy_over_that_at_4.4_Å_eV": {"rev-vdW-DF2": -0.96, "RPBE": -1.11, "BEEF-vdW": -1.15, "r²SCAN+rVV10": -0.95, "range": "0.20 eV, 19% of their mean size", "signs": "agree"}, "in_rev-vdW-DF2": {"move_off_the_site_Å": 0.11, "height_over_the_clean_face's_outermost_atoms_Å": 0.06, "nearest_neighbours_Å": {"Si": [2.52, 2.52, 2.57, 2.91, 3.0], "W": [2.66, 2.69]}, "bader_charge_e": -0.03, "largest_move_of_a_film_atom_Å": 0.14, "it_and_its_neighbours_Å": "Cu 0.00 0.00 0.06; Si 0.04 -0.01 -2.46; Si -2.16 1.17 -0.47; Si 2.23 1.16 -0.46; W 0.05 2.31 -1.25; W 0.05 -2.35 -1.26; Si -2.19 -1.08 -1.51; Si 2.28 -1.09 -1.55"}}, {"site_under_the_outermost_atoms_Å": 0.5, "the_guest_lies": "in the site", "formation_energy_eV": {"rev-vdW-DF2": 0.27, "RPBE": 0.22, "BEEF-vdW": 0.24, "r²SCAN+rVV10": 0.33, "range": "0.11 eV, 42% of their mean size", "signs": "agree"}, "energy_over_that_at_4.4_Å_eV": {"rev-vdW-DF2": -1.26, "RPBE": -1.33, "BEEF-vdW": -1.36, "r²SCAN+rVV10": -1.28, "range": "0.10 eV, 8% of their mean size", "signs": "agree"}, "in_rev-vdW-DF2": {"move_off_the_site_Å": 0.24, "height_over_the_clean_face's_outermost_atoms_Å": -0.29, "nearest_neighbours_Å": {"Si": [2.34, 2.34, 2.47, 2.76], "W": [2.72, 2.73, 2.84]}, "bader_charge_e": -0.2, "largest_move_of_a_film_atom_Å": 0.39, "it_and_its_neighbours_Å": "Cu 0.00 0.00 -0.29; Si 1.94 -1.29 -0.13; Si -1.94 -1.29 -0.13; Si 0.00 2.11 -1.56; W -2.35 1.01 -1.24; W 2.35 1.01 -1.24; Si 0.00 -2.37 -1.71; W 0.00 -0.10 -3.13"}}, {"site_under_the_outermost_atoms_Å": 2.5, "the_guest_lies": "in the site", "formation_energy_eV": {"rev-vdW-DF2": 1.23, "RPBE": 1.24, "BEEF-vdW": 1.31, "r²SCAN+rVV10": 1.27, "range": "0.08 eV, 6% of their mean size", "signs": "agree"}, "energy_over_that_at_4.4_Å_eV": {"rev-vdW-DF2": -0.3, "RPBE": -0.3, "BEEF-vdW": -0.29, "r²SCAN+rVV10": -0.34, "range": "0.05 eV, 16% of their mean size", "signs": "agree"}, "in_rev-vdW-DF2": {"move_off_the_site_Å": 0.04, "height_over_the_clean_face's_outermost_atoms_Å": -2.51, "nearest_neighbours_Å": {"Si": [2.33, 2.48, 2.55, 2.59, 2.66], "W": [2.64, 2.69, 2.71, 2.71, 2.72]}, "bader_charge_e": -0.21, "largest_move_of_a_film_atom_Å": 0.4, "it_and_its_neighbours_Å": "Cu 0.00 0.00 -2.51; Si -0.33 -0.06 -0.21; Si 0.00 -2.18 -3.71; Si 0.00 2.24 -3.73; Si 2.20 -1.08 -1.67; W 0.00 0.05 -5.15; Si -2.27 -1.08 -1.66; W 0.00 2.34 -1.19; W 2.33 1.22 -3.14; W -2.34 1.22 -3.14; W 0.00 -2.36 -1.15"}}, {"site_under_the_outermost_atoms_Å": 4.4, "the_guest_lies": "in the site", "formation_energy_eV": {"rev-vdW-DF2": 1.53, "RPBE": 1.55, "BEEF-vdW": 1.6, "r²SCAN+rVV10": 1.61, "range": "0.08 eV, 5% of their mean size", "signs": "agree"}, "in_rev-vdW-DF2": {"move_off_the_site_Å": 0.04, "height_over_the_clean_face's_outermost_atoms_Å": -4.39, "nearest_neighbours_Å": {"Si": [2.53, 2.54, 2.55, 2.56, 2.6], "W": [2.67, 2.69, 2.72, 2.72, 2.73]}, "bader_charge_e": -0.17, "largest_move_of_a_film_atom_Å": 0.41, "it_and_its_neighbours_Å": "Cu 0.00 0.00 -4.39; Si 2.20 -1.10 -3.79; Si -2.21 -1.10 -3.79; Si 0.00 -2.18 -5.70; Si 0.00 2.20 -5.70; Si -0.03 0.01 -1.79; W -0.01 -2.32 -3.09; W -0.01 2.35 -3.09; W 2.33 1.18 -5.13; W -2.34 1.18 -5.13; W 0.00 0.03 -7.13"}}], "run_times": ["rev-vdW-DF2 single points on a crystal at several volumes in VASP, 3 runs (1 to 3 atoms): 327 to 406 s each on 16 vCPUs (AMD EPYC, Intel Xeon).", "RPBE single points on a crystal at several volumes in VASP, 3 runs (1 to 3 atoms): 23 to 76 s each on 16 vCPUs (AMD EPYC, Intel Xeon).", "BEEF-vdW single points on a crystal at several volumes in VASP, 3 runs (1 to 3 atoms): 333 to 552 s each on 16 vCPUs (AMD EPYC).", "r²SCAN+rVV10 single points on a crystal at several volumes in VASP, 3 runs (1 to 3 atoms): 81 to 367 s each on 16 vCPUs (AMD EPYC).", "a search with the learned potential PET-MAD, 5 runs (68 atoms): 59 to 108 s each on 16 vCPUs (AMD EPYC).", "rev-vdW-DF2 relaxation of a slab in VASP, with the learned potential PET-MAD choosing the steps, 7 runs (68 atoms): 442 to 1,062 s each on 16 vCPUs (AMD EPYC).", "rev-vdW-DF2 single point on a slab in VASP, with Bader's charges by critic2, 5 runs (68 atoms): 570 to 885 s each on 16 vCPUs (AMD EPYC).", "RPBE, BEEF-vdW and r²SCAN+rVV10 single points on a slab in VASP, 5 runs (68 atoms): 2,663 to 4,949 s each on 16 vCPUs (AMD EPYC, Intel Xeon).", "rev-vdW-DF2 test for spin in VASP, 5 runs (68 atoms): 1,015 to 1,610 s each on 16 vCPUs (AMD EPYC, Intel Xeon)."]}